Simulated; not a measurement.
{"formula": "KHgF3", "space_group": "Pm-3m", "property": "electronic permittivity and Born charges", "method": {"name": "HSE06 perturbation theory, with the ions held, on the structure from r²SCAN", "program": "dft", "known_error": "In our tests of HSE06 on 19 crystals without moments, the electronic permittivity was typically 2% from the measured one, and at worst 35% too low."}, "notes": ["The indices and the reflectance, at normal incidence, hold well below the gap and above the vibrations, and the polarisability is by Clausius and Mossotti's relation.", "Tensors have x along a and y in the plane of a and b, and a Born tensor is that of the atom at its site's listed position, with a row for each direction of the field.", "The values leave out spin–orbit coupling.", "The remaining notes are on the crystal's structure and ground state.", "A real form can lie above another if it is made at high pressure or temperature. DFT can also misrank two forms, as r²SCAN puts rutile above anatase, and hcp Co above bcc.", "With spin–orbit coupling a gap in r²SCAN is usually too narrow, so it needn't be nearer the real one than the gap without."], "caution": "Some of these results are doubtful; see the notes after them.", "values": {"electronic_permittivity": 2.42, "refractive_index": 1.56, "principal_refractive_indices": [1.556, 1.556, 1.556], "birefringence": 0.0, "reflectance_below_the_gap": 0.047, "electronic_polarisability_Å3_per_formula_unit": 7.07, "electronic_permittivity_tensor": [[2.42, 0, 0], [0, 2.42, 0], [0, 0, 2.42]], "born_charges_e": [{"site": "K", "mean": 1.19}, {"site": "Hg", "mean": 2.62}, {"site": "F", "mean": -1.27, "tensor": [[-2.12, 0, 0], [0, -0.84, 0], [0, 0, -0.84]]}]}, "structure": {"cell": {"a": 4.518}, "sites": [["K", "1a", 0, 0, 0], ["Hg", "1b", 0.5, 0.5, 0.5], ["F", "3c", 0, 0.5, 0.5]], "relaxed_in": "r²SCAN", "starting_structure": "a calculated one from the Materials Project"}, "ground_state": {"method": "r²SCAN", "program": "dft", "energy_above_hull_meV_per_atom": 57, "magnetic_order": "none"}, "notes_on_the_results": {"notes": ["Where the gap without exact exchange is narrow or closed, as it is here, HSE06's electronic permittivity can be far off.", "The structure's stability wasn't tested in HSE06. In r²SCAN a vibration at Γ is imaginary, at 72i cm⁻¹.", "The remaining notes are on the crystal's structure and ground state.", "The crystal lies 57 meV per atom above another structure of this formula, one from Alexandria in space group Pmma.", "At its size, the gap in r²SCAN is typically 20 to 40% too narrow, by our tests, and can be under half the real one."]}, "run_times": {"this_property": ["HSE06 single point (5 atoms, 32 k-points): 3 s on 16 vCPUs (Intel Xeon).", "HSE06 DFPT permittivity and Born charges with their ground state (5 atoms, 32 k-points, further k-points of its own for the field's response): 17 s on 16 vCPUs (Intel Xeon).", "Together these used 5.3 vCPU-minutes."]}}